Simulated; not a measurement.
{"formula": "Fe2AuAl", "space_group": "P4mm", "property": "band gap", "method": {"name": "HSE06, without phonons or spin–orbit coupling", "program": "dft", "known_error": "In our tests HSE06 closed several narrow gaps, of up to 0.3 eV, and an optical one of 0.75 eV. A zero can also be false where the real crystal has a lower symmetry."}, "notes": ["The remaining notes are on the crystal's structure and ground state.", "r²SCAN puts the magnetic metals Cr, Fe and Co too low in energy beside many of their compounds, so one that has been made can seem unstable, most of all where that element is among its competing phases.", "r²SCAN can give a metal moments that are too large, or that the real one lacks, and can choose the wrong order."], "caution": "The crystal's structure or ground state is in some doubt; see the notes after the results.", "values": {"band_gap_eV": 0.0}, "structure": {"cell": {"a": 3.046, "c": 5.928}, "sites": [["Fe", "1a", 0, 0, 0], ["Fe", "1b", 0.5, 0.5, 0.2035], ["Au", "1a", 0, 0, 0.4906], ["Al", "1b", 0.5, 0.5, 0.7642]], "relaxed_in": "r²SCAN", "starting_structure": "a calculated one from the Alexandria database"}, "ground_state": {"method": "r²SCAN", "program": "dft", "energy_above_hull_meV_per_atom": 75, "band_gap_eV": 0.0, "band_gap_with_spin_orbit_eV": 0.0, "magnetic_order": "ferromagnetic", "kind_of_order_is_decided_in_this_method": false}, "notes_on_the_results": {"notes": ["Neither spin has a gap at the Fermi level in HSE06.", "The remaining notes are on the crystal's structure and ground state.", "The magnetic order is undecided, since the lowest states are too close to rank with confidence."]}, "run_times": {"this_property": ["HSE06 single point with band energies (4 atoms, 405 k-points, bands at 9 k-points, spin-polarised): 39 s on 16 vCPUs (Intel Xeon).", "HSE06 single point (4 atoms, 405 k-points, spin-polarised): 41 s on 16 vCPUs (Intel Xeon).", "Together these used 21 vCPU-minutes."]}}